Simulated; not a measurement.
{"material": "amorphous Ti₃₃Bi₃₁Ta₂₄La₁₂ oxide", "family": "optical oxide films and glasses", "design": {"base": "Ti", "second": "Ta", "second_percent": 24, "third": "Bi", "third_percent": 31, "fourth": "La", "fourth_percent": 12}, "nominal_atomic_percent": {"Bi": 10.67, "La": 4.13, "O": 65.58, "Ta": 8.26, "Ti": 11.36}, "method": "One cell of this glass, which learned potentials quenched from the melt and DFT then relaxed. One cell's values scatter about the glass's. Springs kept the hot anions from pairing. So fast a quench leaves more disorder than a real glass has, and the composition may really crystallise or unmix. VASP then calculated the cells in r²SCAN+rVV10 at one k-point, without spin. A learned potential proposes how the ions follow a strain or a field, and directions in which it slides are pinned. That can leave one cell's modulus a fifth too high. The moduli are Voigt's averages, an upper bound. Neighbours are counted within 1.32 times the cation's usual distance to its three nearest anions, and their means are over the cations. The mean bond length averages each kind of bond's median. The formation energy is from the elements' crystals and molecules, with no correction. The electrons' responses are plain r²SCAN's. The spectrum is of independent electrons on a finer mesh, with the empty bands raised by HSE06's shift. Tauc's line is fitted where α is 30,000 to 200,000 per cm, and no gap is given where it ends well below the cells' lowest transitions. The index is at 633 nm, from ε∞ in a finite field, with that spectrum's dispersion.", "check_against_measurements": {"summary": "Against measurements on dense films and bulk glasses of oxides and oxynitrides, this method's mean error, and its root-mean-square error in a change, were: density 1% low and 5% (45 cases); Young's modulus 18% low and 21% (29 cases); index 1% high and 3% (34 cases); dielectric constant κ 3% low and 37% (76 cases); Tauc gap 13% low and 23% (31 cases, and 1 with no value). Over amorphous materials of all sorts, they were 1% high and 2% for 50 bond lengths, and 1% high and 13% for 53 coordination numbers. No formation energy or thermal conductivity was compared.", "properties": {"density": {"bar": "met", "least_change_taken_as_resolved": "12%"}, "Young's modulus": {"bar": "missed, with an error in a change of 21% (23% among films), against a bar of 11% and 64% for predicting no change", "least_change_taken_as_resolved": "26%"}, "refractive index": {"bar": "missed, with an error in a change of 4.1% among films, against a bar of 3.5% and 19% for predicting no change", "least_change_taken_as_resolved": "7%"}, "dielectric constant κ": {"bar": "missed, with an error in a change of 37% (45% among films), against a bar of 15% and 90% for predicting no change", "least_change_taken_as_resolved": "57%"}, "Tauc gap": {"bar": "missed, with an error in a change of 23%, against a bar of 9% and 39% for predicting no change", "least_change_taken_as_resolved": "26%"}, "mean bond length": {"bar": "missed, with an error in a change of 2.7% among films, against a bar of 2% and 22% for predicting no change", "least_change_taken_as_resolved": "4%"}, "mean coordination number": {"bar": "missed, with an error in a change of 13% (15% among films), against a bar of 10% and 69% for predicting no change", "least_change_taken_as_resolved": "17%"}}}, "atoms_in_the_cell": {"Bi": 10, "La": 4, "O": 63, "Ta": 8, "Ti": 11}, "density_g_per_cm3": 6.979, "youngs_modulus_gpa": 88.232, "mean_coordination": 5.788, "mean_bond_length_angstrom": 2.142, "formation_energy_ev_per_atom": -2.806, "bulk_modulus_gpa": 78.979, "shear_modulus_gpa": 33.579, "failures": [], "structure_from_the_learned_potential": {"cubic_cell_side_angstrom": 11.049, "positions_angstrom": {"Bi": [[2.866, 4.934, 4.923], [9.132, 5.338, 2.252], [8.294, 7.855, 4.714], [9.117, 6.874, 10.06], [4.76, 8.27, 9.517], [8.36, 1.667, 7.963], [9.358, 2.137, 0.858], [2.419, 10.178, 1.796], [7.379, 1.308, 3.883], [8.895, 9.254, 1.522]], "La": [[5.641, 6.833, 1.473], [10.919, 2.036, 4.578], [2.903, 8.457, 6.129], [1.172, 2.584, 8.018]], "O": [[4.936, 0.811, 4.974], [7.223, 5.81, 3.057], [9.614, 0.091, 0.478], [4.584, 5.09, 2.954], [3.066, 3.832, 7.106], [5.007, 9.41, 5.644], [9.279, 10.343, 8.39], [2.78, 1.475, 9.248], [3.121, 10.21, 4.006], [7.089, 1.054, 1.707], [5.897, 5.011, 7.839], [0.805, 10.723, 8.181], [6.991, 8.001, 6.333], [2.845, 8.024, 1.649], [4.164, 10.651, 10.34], [1.97, 6.213, 6.584], [5.806, 4.479, 0.659], [10.154, 1.208, 6.735], [9.367, 1.485, 2.953], [4.627, 7.401, 7.625], [6.301, 3.241, 3.069], [9.562, 6.623, 5.985], [8.29, 7.165, 1.152], [6.332, 0.986, 9.988], [0.324, 2.749, 1.135], [1.261, 10.463, 10.616], [5.104, 1.703, 7.715], [1.0, 6.129, 0.9], [10.715, 4.534, 6.782], [10.382, 6.784, 3.032], [2.968, 3.955, 1.029], [9.885, 8.849, 10.677], [1.49, 4.347, 9.511], [5.229, 3.68, 5.502], [11.009, 6.724, 8.805], [7.22, 0.249, 6.706], [0.473, 8.439, 6.646], [10.431, 1.516, 9.606], [5.488, 8.122, 3.305], [9.033, 9.453, 6.005], [3.763, 6.241, 10.437], [0.533, 9.082, 2.419], [7.043, 10.226, 3.754], [1.202, 3.908, 3.51], [5.999, 9.735, 8.192], [4.763, 10.563, 2.035], [2.735, 8.733, 8.92], [3.475, 10.64, 7.379], [2.057, 6.892, 4.061], [7.261, 5.543, 5.545], [1.584, 1.189, 2.993], [6.933, 9.519, 0.499], [8.155, 7.984, 8.607], [3.638, 2.53, 3.125], [4.661, 1.923, 0.616], [9.377, 4.182, 4.193], [6.55, 6.537, 10.142], [0.372, 10.721, 5.056], [8.217, 3.155, 6.466], [4.739, 6.245, 5.271], [2.122, 1.806, 5.592], [7.875, 3.962, 9.714], [4.709, 3.51, 9.416]], "Ta": [[6.247, 4.717, 9.84], [10.687, 10.25, 6.611], [2.285, 5.232, 10.871], [0.172, 6.477, 7.031], [10.574, 10.684, 9.873], [1.196, 7.342, 2.465], [5.241, 11.003, 6.729], [5.949, 0.083, 0.608]], "Ti": [[2.589, 10.51, 9.192], [4.769, 3.499, 7.262], [5.859, 6.498, 6.635], [7.73, 9.339, 7.587], [8.966, 4.662, 5.845], [4.553, 1.698, 9.751], [4.851, 3.34, 1.892], [1.787, 2.885, 2.191], [5.228, 9.772, 3.772], [3.104, 1.098, 4.312], [6.0, 4.787, 4.16]]}}, "structure_relaxed_by_dft": {"cubic_cell_side_angstrom": 11.022, "positions_angstrom": {"Bi": [[2.815, 4.948, 4.942], [9.213, 5.287, 2.284], [8.241, 7.718, 4.702], [9.077, 6.879, 10.08], [4.742, 8.283, 9.483], [8.314, 1.635, 8.009], [9.304, 2.165, 0.786], [2.39, 10.169, 1.766], [7.352, 1.342, 3.9], [8.927, 9.284, 1.582]], "La": [[5.649, 6.799, 1.456], [10.87, 2.024, 4.528], [2.857, 8.486, 6.085], [1.15, 2.586, 7.98]], "O": [[4.903, 0.845, 4.935], [7.231, 5.699, 2.988], [9.577, 0.105, 0.472], [4.587, 5.067, 2.929], [3.123, 3.829, 7.062], [4.967, 9.397, 5.588], [9.231, 10.325, 8.358], [2.774, 1.483, 9.219], [3.105, 10.196, 3.952], [7.065, 1.063, 1.704], [5.939, 5.025, 7.839], [0.775, 10.727, 8.162], [6.923, 7.998, 6.325], [2.835, 7.984, 1.65], [4.148, 10.608, 10.278], [2.001, 6.236, 6.588], [5.799, 4.434, 0.652], [10.084, 1.209, 6.691], [9.338, 1.509, 2.906], [4.584, 7.382, 7.584], [6.259, 3.197, 3.058], [9.51, 6.598, 6.108], [8.4, 7.151, 1.22], [6.332, 0.96, 9.964], [0.328, 2.746, 1.036], [1.261, 10.47, 10.581], [5.101, 1.686, 7.698], [0.939, 6.114, 0.927], [10.779, 4.507, 6.725], [10.404, 6.728, 3.192], [2.958, 3.979, 1.016], [9.891, 8.858, 10.651], [1.532, 4.335, 9.467], [5.379, 3.632, 5.519], [11.016, 6.654, 8.852], [7.18, 0.234, 6.649], [0.452, 8.424, 6.69], [10.31, 1.531, 9.572], [5.604, 8.05, 3.332], [8.994, 9.4, 5.976], [3.781, 6.221, 10.43], [0.476, 9.054, 2.347], [7.01, 10.23, 3.722], [1.113, 3.901, 3.431], [5.935, 9.729, 8.146], [4.735, 10.454, 1.98], [2.716, 8.712, 8.892], [3.422, 10.638, 7.323], [2.081, 6.946, 4.085], [7.278, 5.612, 5.476], [1.557, 1.181, 2.947], [6.956, 9.475, 0.524], [8.077, 8.006, 8.628], [3.593, 2.53, 3.102], [4.629, 1.888, 0.614], [9.301, 4.11, 4.235], [6.592, 6.508, 10.169], [0.384, 10.671, 5.027], [8.163, 3.259, 6.625], [4.718, 6.151, 5.255], [2.09, 1.842, 5.554], [7.913, 3.916, 9.733], [4.754, 3.492, 9.381]], "Ta": [[6.284, 4.69, 9.824], [10.618, 10.237, 6.577], [2.262, 5.26, 10.84], [0.194, 6.474, 7.066], [10.53, 10.638, 9.844], [1.187, 7.33, 2.476], [5.205, 10.989, 6.681], [5.957, 0.061, 0.607]], "Ti": [[2.562, 10.496, 9.14], [4.822, 3.486, 7.247], [5.828, 6.486, 6.631], [7.681, 9.314, 7.54], [8.973, 4.656, 5.894], [4.538, 1.689, 9.738], [4.826, 3.334, 1.881], [1.75, 2.889, 2.133], [5.24, 9.712, 3.725], [3.072, 1.111, 4.279], [6.001, 4.778, 4.141]]}}, "run_times": ["melt and quench on the learned potential PET-MAD-S 1.6 (with VASP's single points, to correct its pressure), 6 runs (96 to 102 atoms): 8,223 to 9,346 s each on 4 vCPUs (AMD EPYC).", "r²SCAN+rVV10 relaxation in VASP, 6 runs (96 to 102 atoms): 1,051 to 3,806 s each on 16 vCPUs (AMD EPYC, Intel Xeon).", "r²SCAN response to a field in VASP, 4 runs (96 to 102 atoms): 1,553 to 3,573 s each on 16 vCPUs (AMD EPYC).", "r²SCAN response to a field in VASP (again, by damped steps, as the Born charges had missed their sum rule), 4 runs (96 to 102 atoms): 1,753 to 4,316 s each on 16 vCPUs (AMD EPYC, Intel Xeon).", "r²SCAN+rVV10 force constants in VASP, 4 runs (96 to 102 atoms): 617 to 975 s each on 16 vCPUs (AMD EPYC, Intel Xeon).", "r²SCAN+rVV10 elastic constants in VASP, with no result: 993 s on 16 vCPUs (Intel Xeon).", "HSE06 levels in VASP, 4 runs (96 to 102 atoms): 440 to 512 s each on 16 vCPUs (AMD EPYC, Intel Xeon).", "r²SCAN optical spectrum in VASP, 4 runs (96 to 102 atoms): 808 to 1,096 s each on 16 vCPUs (AMD EPYC).", "r²SCAN+rVV10 elastic constants in VASP, 5 runs (96 to 102 atoms): 1,092 to 1,708 s each on 16 vCPUs (AMD EPYC, Intel Xeon)."]}